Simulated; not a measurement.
{"material": "amorphous SiO₂/largely crystalline HfO₂ with an oxide layer of 75% Ac and 25% Lu", "family": "dipole layers between amorphous silica and largely crystalline hafnia", "design": {"dopant": "Ac", "codopant": "Lu", "share": 25}, "added_cations_1e14_per_cm2": {"Ac": 5.44, "Lu": 1.81}, "method": "Learned potentials made this structure. NEP89 quenched the two films, and PET-MAD relaxed them, and then, with every mass set to 25 u, melted the middle of the stack at 5000 K, held it at 3200 K for 4.5 ps, cooled it to 1400 K in 9 ps and then to 100 K, and relaxed it. r²SCAN at 500 eV (PAW, Γ point, dipole correction) then relaxed it for up to 12 steps, towards 0.12 eV/Å. Atoms tagged 0 stayed where the potentials put them, and those tagged 2 moved as one body. The undoped stacks' and crystalline oxides' values were calculated beforehand in the DFT code, with the same PAW files. A threshold shift is the vacuum step of a blank, which is the same stack with a layer of HfO₂, less this stack's.", "check_against_measurements": "This method missed its check: for six elements, differences between mean shifts were 0.32 V off, where 0.25 was allowed and predicting no change gives 0.44. That supports a large change's direction, and not its size. The other quantities are unchecked. No measured shift was compared for Ac. No measured shift was compared for Lu.", "limits": "There is no silicon channel, gate metal or fixed charge, and the layer was put at the interface by hand. The potentials have no explicit long-range electrostatics. PET-MAD's energies favour large dipoles more than r²SCAN's do, so it probably exaggerates differences between layers. The slab's free faces can set its gap. The melt's height is fixed by an assumed volume for each oxide, which the added thickness mostly repeats.", "note": "This is one small glass. Its step scatters from glass to glass by 0.6 to 1.2 V, depending on the layer, so only the mean of many is a prediction. A state's shares are as the DFT code divides it among the atoms, and another division would give other shares.", "zero_of_the_shifts": "The blank only adds HfO₂ to HfO₂, which should shift nothing, yet its vacuum step lies 0.26 ± 0.05 V from that of the stack with no layer, for an unknown cause. So the zero of these shifts is unsure by about that much, and those from the blank were mostly more negative than the measured ones.", "threshold_shift_of_all_cells_V": {"mean": -0.499, "standard_error": 0.071, "cells": 128, "mean_from_the_stack_with_no_layer": -0.234}, "r2SCAN": {"vacuum_step_hafnia_less_silica_eV": -1.647, "slab_gap_eV": 4.017, "highest_filled_state_shares": {"Si": 0.0, "O": 0.92, "Hf": 0.02, "Ac": 0.05, "Lu": 0.01}, "lowest_empty_state_shares": {"Si": 0.0, "O": 0.4, "Hf": 0.6, "Ac": 0.0, "Lu": 0.0}, "threshold_shift_V": -0.206, "largest_force_left_eV_per_angstrom": 0.447, "dopants": {"Ac": {"effective_coordination_number": 5.86, "oxygen_bond_angstrom": 2.555, "share_of_its_oxygens_on_Si": 0.41, "share_of_its_oxygens_on_Hf": 0.59}, "Lu": {"effective_coordination_number": 4.7, "oxygen_bond_angstrom": 2.156, "share_of_its_oxygens_on_Si": 0.75, "share_of_its_oxygens_on_Hf": 0.12}}, "Si_O_Si_bridges": 41, "oxygens_on_one_Si": 14, "O_O_bonds": 0}, "structure_from_the_learned_potentials": {"cell_angstrom": [10.5, 10.5, 29.0], "elements": "Si Si Si O O O O O Si O O O O O O O O O Si O Si O O O Si O O O O O Si O Si O O Si Si O Si Si Si O O O Si O O O Si O O Si O Si Si O O O O O O O O Si O O O Si Si O Si Si Hf O O Hf Hf O Hf O O O O O O Hf O Hf O Hf Hf O O Hf Hf O O O O Hf O O Hf O O O O Hf Hf Hf O Hf O O O O O Hf O O O O O Hf O Hf Hf O Hf O O O Hf O Hf O O O O O Hf O O O O Ac Ac Ac O O Ac O Ac O O O Lu Ac O O O O O Lu", "tags": "10100011001001011011010010101011010110001111011001101101000110010101100012212221222112122222121212221112112111221111212111212122111122222121112111111111111111111111", "positions_angstrom": [[5.842, 8.207, 11.22], [5.356, 6.507, 5.647], [5.395, 1.879, 8.977], [4.18, 5.397, 5.486], [1.628, 4.806, 5.415], [1.114, 8.47, 7.581], [5.883, 0.872, 10.154], [5.731, 3.993, 11.767], [8.049, 5.33, 5.859], [6.78, 2.412, 8.312], [3.406, 10.037, 14.103], [6.089, 2.103, 5.795], [2.906, 4.525, 7.71], [7.441, 3.778, 13.612], [0.042, 10.028, 5.782], [9.583, 1.954, 13.04], [4.818, 3.358, 14.26], [6.75, 5.894, 5.054], [3.02, 5.588, 8.931], [7.426, 8.198, 11.623], [1.043, 8.726, 5.989], [5.528, 8.116, 9.595], [2.514, 9.02, 5.43], [9.442, 9.755, 8.115], [0.617, 0.929, 9.308], [4.476, 9.098, 7.333], [4.935, 7.192, 12.059], [7.927, 3.803, 6.367], [3.065, 9.708, 16.6], [8.487, 1.21, 6.564], [1.775, 5.186, 11.589], [2.079, 1.314, 9.885], [0.017, 8.71, 8.739], [1.87, 6.486, 12.567], [3.513, 2.834, 5.773], [2.482, 0.494, 11.275], [10.124, 0.851, 12.011], [0.571, 7.324, 5.329], [4.574, 1.642, 6.146], [4.758, 7.742, 8.167], [5.323, 0.719, 11.672], [10.002, 1.52, 10.435], [5.398, 9.647, 11.964], [9.32, 7.534, 13.304], [0.358, 5.767, 5.768], [0.475, 4.365, 12.048], [0.644, 9.821, 9.743], [5.62, 6.753, 7.23], [9.351, 6.058, 8.293], [1.77, 5.552, 9.979], [8.958, 4.966, 9.4], [4.083, 9.208, 5.752], [4.482, 2.935, 9.756], [4.405, 4.115, 10.845], [9.804, 0.37, 6.986], [9.763, 7.388, 9.18], [4.896, 7.964, 5.028], [0.142, 5.61, 7.388], [4.504, 1.344, 7.751], [9.405, 9.92, 12.086], [3.075, 4.173, 11.782], [0.369, 1.413, 7.691], [4.37, 0.25, 5.329], [6.001, 3.21, 13.2], [9.456, 5.36, 5.032], [2.738, 9.432, 11.238], [3.315, 7.041, 8.334], [2.242, 9.662, 15.192], [8.427, 8.783, 12.807], [8.207, 6.273, 7.179], [3.06, 4.377, 6.087], [7.349, 2.369, 6.776], [6.6, 7.605, 18.258], [9.939, 5.141, 23.916], [6.443, 7.948, 23.971], [8.05, 10.217, 19.837], [1.193, 9.099, 23.54], [9.941, 10.391, 23.917], [8.19, 3.848, 23.545], [3.123, 2.291, 16.262], [1.191, 7.629, 22.15], [1.19, 5.105, 21.958], [2.94, 5.141, 23.911], [9.984, 7.7, 16.25], [8.133, 0.938, 18.244], [2.941, 1.265, 22.441], [1.191, 0.857, 18.26], [8.193, 9.098, 23.544], [6.438, 2.698, 23.972], [6.44, 1.262, 22.447], [1.191, 3.849, 23.54], [8.189, 2.378, 22.158], [6.398, 3.781, 19.972], [2.942, 6.515, 22.442], [8.168, 4.871, 19.841], [4.7, 10.354, 21.959], [9.873, 6.275, 20.249], [2.942, 7.951, 23.967], [4.696, 5.105, 21.96], [4.692, 3.849, 23.542], [7.794, 9.549, 14.12], [2.908, 5.79, 20.22], [1.394, 10.13, 19.831], [8.192, 7.628, 22.156], [6.474, 1.031, 20.287], [8.483, 8.75, 18.527], [8.19, 5.102, 21.961], [4.553, 4.113, 16.141], [9.896, 7.258, 18.197], [2.924, 2.04, 18.19], [4.694, 7.629, 22.153], [9.939, 1.263, 22.444], [0.656, 8.636, 18.839], [1.46, 3.316, 18.73], [4.78, 0.908, 18.254], [6.21, 8.867, 16.824], [8.19, 10.353, 21.962], [6.46, 2.326, 18.522], [6.44, 5.139, 23.919], [9.922, 0.721, 20.194], [6.094, 5.278, 16.283], [6.278, 9.002, 19.739], [1.19, 10.354, 21.958], [10.023, 2.228, 18.537], [9.944, 7.95, 23.968], [4.66, 10.204, 19.892], [4.695, 9.099, 23.542], [1.189, 2.378, 22.15], [1.032, 4.948, 19.847], [4.851, 6.612, 18.421], [9.879, 3.677, 20.066], [2.0, 8.071, 14.833], [6.442, 6.512, 22.445], [4.692, 2.38, 22.152], [9.94, 6.514, 22.443], [6.442, 10.389, 23.92], [2.942, 10.392, 23.91], [8.223, 3.454, 18.274], [2.939, 2.701, 23.966], [2.991, 1.087, 20.263], [4.831, 5.154, 19.807], [3.133, 9.028, 19.605], [9.942, 2.7, 23.969], [10.381, 4.732, 14.912], [1.245, 0.844, 12.318], [8.814, 3.869, 11.394], [2.812, 7.317, 17.398], [1.025, 2.686, 14.606], [0.892, 5.923, 18.108], [6.15, 1.594, 12.783], [8.181, 4.28, 15.892], [6.542, 6.29, 20.303], [5.182, 0.241, 15.68], [0.879, 0.029, 15.165], [4.385, 3.632, 18.378], [8.129, 6.134, 18.145], [3.246, 8.176, 12.763], [9.157, 9.996, 15.997], [3.807, 1.269, 11.821], [4.352, 5.383, 9.86], [9.972, 2.263, 16.51], [6.244, 2.412, 16.53], [3.097, 5.374, 16.044], [0.378, 6.683, 14.325]]}, "structure_after_r2SCAN": {"cell_angstrom": [10.5, 10.5, 29.0], "elements": "Si Si Si O O O O O Si O O O O O O O O O Si O Si O O O Si O O O O O Si O Si O O Si Si O Si Si Si O O O Si O O O Si O O Si O Si Si O O O O O O O O Si O O O Si Si O Si Si Hf O O Hf Hf O Hf O O O O O O Hf O Hf O Hf Hf O O Hf Hf O O O O Hf O O Hf O O O O Hf Hf Hf O Hf O O O O O Hf O O O O O Hf O Hf Hf O Hf O O O Hf O Hf O O O O O Hf O O O O Ac Ac Ac O O Ac O Ac O O O Lu Ac O O O O O Lu", "tags": "10100011001001011011010010101011010110001111011001101101000110010101100012212221222112122222121212221112112111221111212111212122111122222121112111111111111111111111", "positions_angstrom": [[5.972, 8.074, 11.171], [5.356, 6.507, 5.647], [5.42, 1.819, 8.955], [4.18, 5.397, 5.486], [1.628, 4.806, 5.415], [1.114, 8.47, 7.581], [5.886, 0.679, 9.991], [5.824, 3.998, 11.665], [8.049, 5.33, 5.859], [6.78, 2.412, 8.312], [3.632, 9.712, 13.893], [6.089, 2.103, 5.795], [2.906, 4.525, 7.71], [7.545, 3.647, 13.432], [0.042, 10.028, 5.782], [9.695, 1.791, 12.98], [4.947, 3.151, 14.083], [6.75, 5.894, 5.054], [3.046, 5.576, 8.913], [7.552, 7.966, 11.613], [1.043, 8.726, 5.989], [5.605, 8.053, 9.557], [2.514, 9.02, 5.43], [9.442, 9.755, 8.115], [0.68, 0.895, 9.269], [4.476, 9.098, 7.333], [5.046, 7.055, 11.981], [7.927, 3.803, 6.367], [3.116, 9.572, 16.424], [8.487, 1.21, 6.564], [1.797, 5.006, 11.501], [2.172, 1.23, 9.786], [0.017, 8.71, 8.739], [1.873, 6.315, 12.451], [3.513, 2.834, 5.773], [2.579, 0.322, 11.125], [10.198, 0.7, 11.939], [0.571, 7.324, 5.329], [4.574, 1.642, 6.146], [4.758, 7.742, 8.167], [5.41, 0.57, 11.537], [10.057, 1.434, 10.388], [5.61, 9.527, 11.901], [9.498, 7.631, 13.474], [0.358, 5.767, 5.768], [0.534, 4.156, 11.968], [0.68, 9.789, 9.736], [5.62, 6.753, 7.23], [9.351, 6.058, 8.293], [1.789, 5.459, 9.926], [8.95, 4.955, 9.367], [4.083, 9.208, 5.752], [4.54, 2.856, 9.771], [4.476, 4.084, 10.79], [9.804, 0.37, 6.986], [9.768, 7.386, 9.174], [4.896, 7.964, 5.028], [0.142, 5.61, 7.388], [4.504, 1.344, 7.751], [9.388, 9.815, 11.99], [3.144, 4.076, 11.711], [0.369, 1.413, 7.691], [4.37, 0.25, 5.329], [6.109, 3.095, 13.016], [9.456, 5.36, 5.032], [2.904, 9.274, 11.004], [3.315, 7.041, 8.334], [2.433, 9.413, 14.959], [8.479, 8.678, 12.774], [8.207, 6.273, 7.179], [3.06, 4.377, 6.087], [7.349, 2.369, 6.776], [6.525, 6.513, 17.718], [10.013, 4.217, 23.577], [6.517, 7.024, 23.633], [8.083, 9.265, 19.397], [1.267, 8.175, 23.202], [10.015, 9.467, 23.578], [8.264, 2.925, 23.206], [3.211, 1.816, 15.933], [1.265, 6.705, 21.811], [1.264, 4.181, 21.619], [3.014, 4.218, 23.573], [10.586, 7.237, 16.227], [8.15, 0.034, 17.846], [3.015, 0.342, 22.103], [1.101, -0.043, 17.867], [8.267, 8.174, 23.206], [6.512, 1.775, 23.634], [6.514, 0.338, 22.108], [1.265, 2.925, 23.201], [8.263, 1.454, 21.82], [6.471, 2.91, 19.717], [3.016, 5.591, 22.103], [8.256, 4.016, 19.524], [4.774, 9.431, 21.62], [9.942, 5.377, 19.95], [3.016, 7.028, 23.628], [4.77, 4.182, 21.621], [4.766, 2.925, 23.204], [7.735, 9.394, 14.058], [2.984, 4.873, 20.014], [1.389, 9.377, 19.551], [8.266, 6.704, 21.817], [6.559, 0.12, 19.957], [8.395, 7.858, 17.938], [8.264, 4.178, 21.623], [4.609, 3.498, 16.026], [9.979, 6.473, 18.002], [2.981, 1.003, 17.679], [4.768, 6.706, 21.815], [10.013, 0.339, 22.106], [0.334, 7.847, 19.13], [1.579, 2.4, 18.401], [4.916, 0.087, 17.933], [5.723, 7.784, 16.469], [8.264, 9.429, 21.624], [6.486, 1.512, 18.257], [6.514, 4.215, 23.58], [9.942, -0.029, 19.902], [6.16, 4.751, 16.479], [6.313, 8.12, 19.307], [1.264, 9.43, 21.619], [10.126, 1.465, 18.288], [10.018, 7.027, 23.629], [4.738, 9.308, 19.521], [4.769, 8.175, 23.204], [1.263, 1.454, 21.812], [1.178, 4.088, 19.484], [4.707, 5.858, 18.31], [10.009, 2.861, 19.773], [2.222, 7.797, 14.638], [6.516, 5.589, 22.107], [4.766, 1.456, 21.814], [10.014, 5.59, 22.105], [6.516, 9.465, 23.582], [3.016, 9.468, 23.572], [8.287, 2.553, 18.064], [3.013, 1.777, 23.627], [3.063, 0.238, 19.926], [4.874, 4.276, 19.501], [3.099, 8.282, 19.105], [10.016, 1.777, 23.631], [10.402, 4.456, 14.828], [1.325, 0.607, 12.161], [8.843, 3.644, 11.254], [2.907, 6.771, 16.99], [1.237, 2.486, 14.431], [1.102, 5.249, 17.889], [6.315, 1.53, 12.49], [8.318, 3.533, 15.738], [6.638, 5.4, 19.922], [5.588, -0.532, 15.36], [1.081, -0.247, 14.793], [4.458, 2.758, 18.122], [8.362, 5.224, 17.794], [3.281, 7.96, 12.554], [9.557, 9.483, 15.825], [3.888, 1.077, 11.74], [4.397, 5.342, 9.796], [10.075, 1.686, 16.261], [6.303, 1.792, 16.252], [3.146, 4.719, 15.739], [0.482, 6.375, 14.224]]}, "run_times": ["melt and quench of 2 cells with the learned potential PET-MAD, 64 runs (164 atoms): 3,224 to 7,169 s each on 4 vCPUs (AMD EPYC, Intel Xeon).", "r²SCAN relaxation, 128 runs (164 atoms): 343 to 2,541 s each on 16 vCPUs (AMD EPYC, Intel Xeon).", "HSE06 single point, 4 runs (164 atoms): 760 to 2,092 s each on 16 vCPUs (AMD EPYC, Intel Xeon)."]}